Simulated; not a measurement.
{"formula": "Ta2Ni", "space_group": "I4/mcm", "property": "vacancy", "of": {"defect": "Ni vacancy", "charge": 0}, "method": {"name": "r²SCAN supercell, relaxed in a fixed cell", "program": "dft", "known_error": "In 25 pure metals the vacancy's energy was 0.3 eV from the measured one on average and up to 1.1 eV off; no alloy or metallic compound was checked, and of magnetic compounds only two oxides, whose O vacancies were 0.3 and 0.9 eV too high."}, "notes": ["It is in a supercell of 48 atoms that repeats every 9.7 Å.", "In the compound the chemical potential of Ni is at most its element's, and wherever it is lower, the vacancy costs less by as much.", "The values leave out spin–orbit coupling."], "values": {"formation_energy_with_its_atom_put_in_its_element_eV": 2.86, "the_same_with_no_atom_moved_eV": 2.97, "element_as": "ferromagnetic fcc Ni (space group Fm-3m)", "change_of_net_moment_muB": 0.0}, "structure": {"cell": {"a": 6.19, "c": 4.84}, "sites": [["Ta", "8h", 0.1591, 0.6591, 0], ["Ni", "4a", 0, 0, 0.25]], "relaxed_in": "r²SCAN", "starting_structure": "a measured one from the Crystallography Open Database"}, "ground_state": {"method": "r²SCAN", "program": "dft", "energy_above_hull_meV_per_atom": 0, "magnetic_order": "none"}, "notes_on_the_results": {"notes": ["Relaxing moves the nearest atoms: 2 Ni by 0.03 Å outwards on average; 8 Ta by 0.05 Å inwards on average.", "A learned potential (PET-OMat) gave DFT its first guess, and found no other low minimum by pushing the atoms around this vacancy."]}, "run_times": {"this_property": ["The learned potential PET-OMat, relaxations of a supercell with a vacancy (47 atoms, 1 defect position): 29 s on 16 vCPUs (AMD EPYC).", "r²SCAN relaxation in a fixed cell, 2 runs (3×3×3 k-mesh): 5.5 min (48 atoms, 4 steps) and 5.9 min (47 atoms, 6 steps) on 16 vCPUs.", "r²SCAN single point, 3 runs (47 atoms): from 2.8 min (192 k-points) to 5.7 min (3×3×3 k-mesh, spin-polarised) on 16 vCPUs, summing to 12 min.", "r²SCAN single point, 3 runs: from 3 s (6 atoms, 6×6×6 k-mesh) to 1.7 min (47 atoms, 3×3×3 k-mesh) on 4 vCPUs (AMD EPYC), summing to 1.9 min.", "Together these used 6.6 vCPU-hours.", "Its runs, timed or not, include those on the perfect crystal, but not any shared ones behind its element's energy."]}}